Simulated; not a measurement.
{"formula": "Sr2Ta2O7", "space_group": "C2/m", "property": "elastic stiffness", "method": {"name": "r²SCAN, from the stresses under strains of about 1% with the atoms relaxed, at 0 K", "program": "dft", "known_error": "In our tests of r²SCAN on semiconductors and insulators without moments, the bulk modulus was typically 6% from the measured one (167 crystals), and the shear modulus 4%, mostly too high (57)."}, "notes": ["The constants are the independent ones, in Voigt's notation, with x along a and y in the plane of a and b.", "The first three moduli are a polycrystal's, as Hill's means of Reuss's and Voigt's bounds, and they give the sound speeds and the Debye temperature. The hydrostatic bulk modulus is a single crystal's, in the limit of zero pressure. The minimum conductivity is Cahill's estimate of what vibrations alone would carry in the same solid fully disordered, at high temperature, and isn't the crystal's.", "An elastically stable crystal can still have unstable vibrations.", "The values leave out spin–orbit coupling.", "The remaining notes are on the crystal's structure and ground state.", "In a wide-gap oxide of Ti, V, Nb, Ta, Mo or W, the gap in r²SCAN is typically 0 to 15% below the measured edge of absorption, by our tests."], "caution": "The crystal's structure or ground state is in some doubt; see the notes after the results.", "structure": {"cell": {"a": 6.824, "b": 10.348, "c": 5.676, "beta": 101.97}, "sites": [["Sr", "4g", 0, 0.3138, 0], ["Ta", "4i", 0.2509, 0, 0.3928], ["O", "2c", 0, 0, 0.5], ["O", "4i", 0.4347, 0, 0.6979], ["O", "8j", 0.2231, 0.1491, 0.213]], "relaxed_in": "r²SCAN", "starting_structure": "a calculated one from the Alexandria database"}, "values": {"bulk_modulus_GPa": 88.9, "shear_modulus_GPa": 25.2, "young_modulus_GPa": 69.1, "poisson_ratio": 0.37, "elastically_stable": true, "elastic_constants_GPa": {"C11": 154, "C12": 70.6, "C13": 78.1, "C22": 106, "C23": 73.9, "C33": 107, "C44": 36.3, "C55": 38.6, "C66": 21.6, "C15": -20.2, "C25": 12.7, "C35": -3.9, "C46": 12.2}, "density_g_per_cm3": 5.5, "hydrostatic_bulk_modulus_GPa": 87.5, "bulk_modulus_bounds_GPa": [87.5, 90.3], "shear_modulus_bounds_GPa": [21.5, 28.9], "universal_anisotropy_index": 1.8, "bulk_over_shear_modulus": 3.53, "young_moduli_along_x_y_z_GPa": [77.9, 42.7, 46.7], "linear_compressibilities_along_x_y_z_per_TPa": [1.85, 5.11, 4.46], "longitudinal_sound_speed_km_per_s": 4.72, "transverse_sound_speed_km_per_s": 2.14, "mean_sound_speed_km_per_s": 2.41, "debye_temperature_K": 275, "minimum_lattice_thermal_conductivity_W_per_m_K": 0.73}, "ground_state": {"method": "r²SCAN", "program": "dft", "energy_above_hull_meV_per_atom": 109, "magnetic_order": "none"}, "notes_on_the_results": {"notes": ["The remaining notes are on the crystal's structure and ground state.", "The crystal lies 109 meV per atom above another structure of this formula, one from the Materials Project in space group Cmc2_1."]}, "run_times": {"this_property": ["r²SCAN relaxation in a fixed cell for the elastic constants, 9 runs (11 atoms, 96 k-points): from 9 s to 15 s (both of those: 6 steps) on 16 vCPUs (AMD EPYC), summing to 1.8 min."]}}